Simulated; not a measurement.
{"formula": "NaAgAlF6", "space_group": "P4_2nm", "property": "band gap", "method": {"name": "HSE06, without phonons or spin–orbit coupling", "program": "dft", "known_error": "We have no test on such magnets, and in our tests on 44 magnetic insulators of 3d metals HSE06 missed the measured gap by 0.7 eV on average."}, "notes": ["Whether the gap is direct is judged in the zone of the magnetic cell, which is twice as large as the crystal's primitive cell and folds its bands.", "The remaining notes are on the crystal's structure and ground state.", "r²SCAN can choose the wrong magnetic order, or give one to a crystal that really has none."], "values": {"band_gap_eV": 2.5, "gap_type": "direct", "least_direct_gap_eV": 2.5, "sizes_of_the_largest_moments_within_atomic_spheres_μB": {"Ag": 0.67}}, "structure": {"cell": {"a": 4.776, "c": 9.778}, "sites": [["Na", "2a", 0, 0, 0], ["Ag", "2a", 0, 0, 0.3246], ["Al", "2a", 0, 0, 0.6609], ["F", "4c", 0.1825, 0.1825, 0.5282], ["F", "4c", 0.1878, 0.1878, 0.8049], ["F", "4c", 0.2367, 0.2367, 0.1651]], "relaxed_in": "r²SCAN", "starting_structure": "a calculated one from the Alexandria database"}, "ground_state": {"method": "r²SCAN", "program": "dft", "energy_above_hull_meV_per_atom": 52, "band_gap_eV": 0.67, "magnetic_order": "antiferromagnetic"}, "run_times": {"this_property": ["HSE06 single point with band energies (36 atoms, 45 k-points, bands at 9 k-points, spin-polarised): 2.8 min on 32 vCPUs (Intel Xeon)."]}}